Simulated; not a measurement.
{"property": "capture of carriers at a defect's level", "host": "α-Al₂O₃", "formula": "Al2O3", "space_group": "R-3c", "defect": "F on a site of O next to N on a site of O", "symbol": "F_O–N_O", "level": "(+2/+1)", "series": ["Capture at the levels of F_O–N_O in α-Al₂O₃", "Capture at the (+2/+1) level of F_O in α-Al₂O₃, alone and with a neighbouring defect", "Capture at the (+2/+1) level of N_O in α-Al₂O₃, alone and with a neighbouring defect"], "method": "Every value is calculated by DFT, and not measured, in our plane-wave PAW DFT code. Each is under its method's name: the screened hybrid HSE06; DD-r²SCAN, which is r²SCAN with a share of 1/ε∞ = 0.322 of unscreened exact exchange; the middle-range hybrid HISS; or plain r²SCAN, whose gap is too narrow. The cell has 190 sites, on r²SCAN's lattice, with one mean-value k-point and smooth cutoffs centred on 510 eV (HSE06 and HISS) and 570 eV (DD-r²SCAN and r²SCAN). Each charge's start came from a search of many sites, shapes and spins in r²SCAN and HSE06, on an earlier build. HSE06 relaxed those starts. To find two states that a downhill path joins, one charge's structure is then given the other charge and relaxed. Each method relaxed both states at those spins, and followed each along the line through the minima, with closed shells kept unpolarised. Lower electronic states were searched for at both minima's structures, and not at the other points. The points take a looser SCF tolerance than the default, which moved a test's energy by under 0.2 meV. Where the carrier leaves its orbital on the defect, the difference of the two curves is extended as a straight line. Levels have Kumagai and Oba's correction (Phys. Rev. B 89, 195205), and count from that method's own band edges. The ions beyond the cell are added, as a second vibration that a point charge displaces, to the relaxation energies, Huang–Rhys factors, light, barriers and cross-sections. Cross-sections follow Alkauskas, Yan and Van de Walle (Phys. Rev. B 90, 075202), on each method's anharmonic curves. All take HSE06's electron–phonon coupling with the bands within 26 meV of the edge, uncorrected for the cell's charge, and a point charge's Sommerfeld factor at HSE06's harmonic mean mass. That analysis is by our own code. There is no spin–orbit coupling, dispersion term, vibrational entropy or narrowing of the gap by vibrations.", "lab_check": {"result": "This kind missed most of the marks that were set before it was compared with measurements. Only its levels passed. The figures are HSE06's, mostly for Si, Ge and GaN, and no gate oxide or silicon nitride was checked.", "levels": "Passed in HSE06 and DD-r²SCAN, and missed in the other two. 55 of 57 were found, and missed by 0.13 eV on average (10% of the gap), and by up to 0.67. DD-r²SCAN's missed by 0.13, HISS's by 0.18 and r²SCAN's by 0.28. Differences within a host missed by 0.14 eV, which is 90% of their mean size, though those over 0.2 eV had the right sign in 93% of pairs. The only three in oxides (Ga₂O₃ and ZnO) were all about 0.4 eV too shallow (34 to 71% of their depth). HSE06's gaps of GaN and AlN are 8% too narrow, and the other hybrids' 5 to 16% too wide. Oxides' gaps may be further off.", "relaxation_energies": "Missed. 20 were too large by 0.17 eV on average (53% of the measured mean), as an offset and not a factor, and the other hybrids' were larger still. In GaN about 0.07 eV of that comes from how the measured ones are defined. Changes within a host were good to 28%, and those over 0.1 eV had the right sign in 96% of pairs. Ten phonon energies were 37% too low, largely as they leave out the ions beyond the cell.", "light": "Missed. All 16 energies were too low, by 0.45 eV on average (17%; DD-r²SCAN's missed by 12% and HISS's by 11%) and by up to 1.3 in ZnO, though changes over 0.2 eV within a host all had the right sign. Ten widths in GaN were within 11% on average, but their order was unreliable.", "cross_sections": "Missed badly. 30 of 44 got a value. The 16 that release under three times their relaxation energy were off by a median factor of 10, and by up to 10⁵. The other 14 were off by a median factor of about 6,000, and by up to 10¹⁰ or more, nearly all too low, as were all 7 at attractive centres.", "barriers": "Missed. The cross-sections' own had a value for only 11, which missed by 0.02 eV on average, or as much as their size. Of the 16 classical barriers on the curves, 8 were under 0.1 eV, and the rest were 0.12 to 2.3 eV. So a high barrier or a small cross-section here doesn't show that the real capture is slow."}, "known_error": "A random sample, of 69 levels of 25 defects, was repeated in HSE06 in a cell about twice as large, at one k-point. In gaps over 2 eV the levels moved by 0.3% of the gap on average, the relaxation energies by 1.5% of their mean and the barriers by 5% of theirs. In narrower gaps those were 1.3%, 7% and 27%, the last mostly in a few cases. Cross-sections typically moved under twofold, but at worst by over 10⁵ (in Ge). By the later, fuller set of those repeats, about one in nine distances between the minima, and one in seven Huang–Rhys factors, moved by 10% or more. Searching 26 crossings in all coordinates changed their barriers by about 20% of their mean, and lowered 5 by over 0.1 eV. In a small cell, VASP's HSE06 repeated 172 sums of the two relaxation energies to 0.3% of their mean in the wider gaps, and to 0.5% in the narrower. In one more it ended in another electronic state, and was 55% higher. A barrier that rests on an extended curve is rough. Searching 61 defects again, with three times the random moves, found a lower state at 7 of their 183 stable charges (4%).", "definitions": "Q is the mass-weighted distance along the straight line from the higher charge's minimum (x = 0) to the lower's (x = 1). A charge's relaxation energy is its energy at the other's structure above its own minimum. Its phonon energy is from the cell's curvature along Q about that minimum, and its Huang–Rhys factor counts the phonons in its relaxation. A barrier on the curves is the least classical energy at which the two states meet, with the carrier at its band's edge. Tunnelling or a crossing off the line can make a real activation energy far lower, and a repulsive centre's field adds to it. Marcus's is (released − λ)²/4λ, for the mean relaxation energy λ, where the two are within twofold. A capture is inverted if it releases more than the final charge's relaxation energy. Light's energies are vertical ones, between the level and that band's edge. They're given where they lie in the gap and both charges keep the carrier on the defect, and don't show that it glows. A width is at half height, for a Gaussian. It takes one vibration along the line for all those in the cell, and so is narrower than they would give wherever soft and stiff ones both take part. A cross-section is for direct capture by many phonons alone, into one final structure, and is the coefficient over √(3kT/m), with the density-of-states mass. It leaves out capture through excited or hydrogen-like states, other vibrations, Auger capture and light, so a real one can be far larger. The carrier is taken to be in its band, though many oxides trap holes by themselves. A host's atom between the sites, with an empty site beside it, has sometimes just swung aside by about 1 Å, with its bonds whole. A small v is a vacancy.", "notes_with_values_in_HSE06_unless_they_name_another_method": ["Some of these results are doubtful; see the notes after them."], "band_gap_eV": {"HSE06": 8.11, "DD-r²SCAN": 10.15, "HISS": 9.45, "r²SCAN": 7.15}, "level_above_valence_band_eV": {"HSE06": 0.93, "DD-r²SCAN": 1.69, "HISS": 1.39, "r²SCAN": -0.04}, "distance_between_the_minima_u½Å": {"HSE06": 3.87, "DD-r²SCAN": 3.89, "HISS": 3.95, "r²SCAN": 3.68}, "longest_move_of_an_atom_Å": {"HSE06": 0.73, "DD-r²SCAN": 0.74, "HISS": 0.75, "r²SCAN": 0.69}, "part_of_each_relaxation_energy_from_ions_beyond_the_cell_eV": 0.39, "states": [{"charge": 2, "net_spin_μB": 0, "structure_in_HSE06": "One F lies on a 4-fold site of O, with 4 Al at 1.88 to 2.24 Å. One N lies 0.38 Å from a 4-fold site of O, with 1 O at 1.60 Å and 3 Al at 1.94 to 1.96 Å. Those two atoms are 2.59 Å apart. Of the host's other atoms, these have drawn apart: O–Al from 1.97 to 2.90 Å.", "relaxation_is_a_rough_one_from_an_extended_curve_in": "r²SCAN", "relaxation_energy_eV": {"HSE06": 1.9, "DD-r²SCAN": 2.18, "HISS": 2.29, "r²SCAN": 1.23}, "phonon_energy_meV": {"HSE06": 68, "DD-r²SCAN": 70, "HISS": 74, "r²SCAN": 56}, "Huang_Rhys_factor": {"HSE06": 26.0, "DD-r²SCAN": 29.0, "HISS": 29.0, "r²SCAN": 19.0}}, {"charge": 1, "net_spin_μB": 1, "structure_in_HSE06": "One F lies on a 4-fold site of O, with 4 Al at 1.89 to 2.25 Å. One N lies on a 4-fold site of O, with 4 Al at 1.88 to 2.10 Å. Those two atoms are 2.66 Å apart.", "relaxation_energy_eV": {"HSE06": 5.07, "DD-r²SCAN": 5.48, "HISS": 5.71, "r²SCAN": 4.53}, "phonon_energy_meV": {"HSE06": 54, "DD-r²SCAN": 55, "HISS": 55, "r²SCAN": 53}, "Huang_Rhys_factor": {"HSE06": 91.0, "DD-r²SCAN": 96.0, "HISS": 100.0, "r²SCAN": 82.0}}], "electron_capture": {"reaction": "F_O–N_O(+2) + e⁻ → F_O–N_O(+1)", "centre": "attractive", "energy_released_eV": {"HSE06": 7.19, "DD-r²SCAN": 8.46, "HISS": 8.05, "r²SCAN": 7.19}, "barrier_rests_on_an_extended_curve_in": "HSE06, DD-r²SCAN, HISS and r²SCAN", "barrier_on_the_curves_eV": {"DD-r²SCAN": "0.6 to 1.2, by where the extension begins", "r²SCAN": "0.5 to 0.8, by where the extension begins"}, "emitted_light_eV": {"HSE06": 2.12, "DD-r²SCAN": 2.98, "HISS": 2.34, "r²SCAN": 2.66}, "its_width_at_0_K_eV": {"HSE06": 1.27, "DD-r²SCAN": 1.37, "HISS": 1.34, "r²SCAN": 1.32}, "doubts_on_the_cross_section": "In HSE06 and HISS the curves cross close to the minimum at which the coupling was taken, where a coupling that is linear in the move vanishes, so the cross-section may be off tenfold or more, mostly by being too small. An attractive centre often captures much faster through its hydrogen-like states.", "direct_multiphonon_cross_section_at_300_K_cm²": {"HSE06": 1.1e-15, "HISS": 5.5e-16}, "its_range_among_the_hybrids_in_decades": 0.3, "in_HSE06": {"coupling_eV_per_u½Å": 0.4, "coupling_taken_at": "F_O–N_O(+2)", "Sommerfeld_factor_at_300_K": 20.0, "coefficient_at_300_K_cm³_per_s": 2e-08, "cross_section_cm²": {"150 K": 1.3e-15, "450 K": 1.5e-15}, "its_activation_energy_near_300_K_eV": 0.01}}, "hole_capture": {"reaction": "F_O–N_O(+1) + h⁺ → F_O–N_O(+2)", "centre": "repulsive", "energy_released_eV": {"HSE06": 0.93, "DD-r²SCAN": 1.69, "HISS": 1.39, "r²SCAN": -0.04}, "barrier_on_the_curves_eV": {"DD-r²SCAN": 0.09}, "absorbed_light_that_frees_the_carrier_eV": {"HSE06": 6.0, "DD-r²SCAN": 7.17, "HISS": 7.11, "r²SCAN": 4.49}, "direct_multiphonon_cross_section_at_300_K_cm²": {"HSE06": 3.8e-22, "DD-r²SCAN": 4.9e-18, "HISS": 1e-20, "r²SCAN": "under 1e-24"}, "its_range_among_the_hybrids_in_decades": 4.1, "in_HSE06": {"coupling_eV_per_u½Å": 0.026, "coupling_taken_at": "F_O–N_O(+2)", "Sommerfeld_factor_at_300_K": 0.0013, "coefficient_at_300_K_cm³_per_s": 3.1e-15, "cross_section_cm²": {"150 K": "under 1e-24", "450 K": 2.2e-20}, "its_activation_energy_near_300_K_eV": 0.29}}, "agreement_between_methods": {"the_level_lies": {"in the gap's lower half": "HSE06, DD-r²SCAN and HISS", "outside the gap": "r²SCAN"}, "the_lower_barrier_on_the_curves_is": {"neither, within 0.05 eV or both too high": "HSE06", "the hole's": "HISS"}, "the_electron's_capture_is": {"inverted": "HSE06, DD-r²SCAN, HISS and r²SCAN"}, "the_hole's_capture_is": {"not inverted": "HSE06, DD-r²SCAN, HISS and r²SCAN"}, "range_of_λ_among_the_hybrids_as_percent_of_its_mean": 14}, "atoms_in_HSE06": {"orbital_that_takes_the_carrier": "By Löwdin's projections at x = 0.43 and one k-point, which can make like atoms differ, it has 60% on N1 (mostly p) and 24% on O1 (mostly p), and 1% on the half of the atoms that is furthest from the defect.", "bonds_and_near_distances_that_change_most_Å_from_+2_to_+1": ["O1–N1 1.602 → 2.644", "O1–Al9 2.896 → 2.020", "Al6–N1 2.334 → 2.102", "O1–Al7 2.170 → 1.990", "Al8–O1 1.985 → 1.863", "Al2–O2 1.792 → 1.910"], "columns": "atom | place at x = 0, in Å from the defect's middle | move to x = 1, in Å | moments at x = 0 and 1, in μB | Bader charges likewise", "nearest_atoms": ["F1 | -0.89 0.09 0.93 | 0.04 0.01 0.03 | 0.00 0.00 | -0.94 -0.95", "N1 | 0.89 -0.09 -0.93 | -0.20 0.11 -0.26 | 0.00 0.70 | -1.38 -1.72", "O1 | 1.46 -0.88 0.34 | 0.13 -0.49 0.53 | 0.00 0.04 | -1.19 -1.70", "Al1 | -2.54 0.07 1.84 | 0.01 0.00 0.00 | 0.00 0.00 | 2.60 2.59", "Al2 | -0.21 -1.44 -0.08 | 0.18 0.05 0.06 | 0.00 0.03 | 2.58 2.58", "Al3 | 2.43 0.11 -2.11 | -0.06 0.01 -0.03 | 0.00 0.03 | 2.58 2.58", "Al4 | 0.04 1.59 -0.40 | -0.03 0.02 -0.06 | 0.00 0.03 | 2.57 2.57", "Al5 | -0.01 1.58 2.35 | 0.01 -0.03 -0.03 | 0.00 0.00 | 2.59 2.59", "Al6 | 0.00 -1.37 -2.66 | 0.00 0.03 0.03 | 0.00 0.04 | 2.58 2.58", "O2 | -1.54 -1.33 -1.28 | 0.05 0.03 0.03 | 0.00 0.01 | -1.73 -1.72", "Al7 | 2.36 -2.66 -0.51 | 0.00 0.00 0.08 | 0.00 0.00 | 2.59 2.59", "O3 | -0.89 0.07 -3.35 | -0.02 0.01 -0.03 | 0.00 0.04 | -1.72 -1.71", "Al8 | 2.35 0.21 1.74 | -0.01 -0.12 0.00 | 0.00 0.00 | 2.59 2.59", "Al9 | 2.41 -2.76 2.33 | -0.06 0.10 -0.10 | 0.00 0.00 | 2.58 2.59"]}, "curves_in_HSE06": {"columns": "x | Q in u½Å | the cell's energy in eV above its own minimum, of F_O–N_O(+2) | of F_O–N_O(+1). Brackets mark a point that the curve leaves out, as one charge's electrons are changing their state there or before it, and a dash one that wasn't obtained.", "points": ["-0.40 | -1.54 | 2.682 | –", "-0.32 | -1.24 | 1.464 | –", "-0.23 | -0.90 | 0.634 | (7.090)", "-0.17 | -0.66 | 0.295 | (6.497)", "0.00 | 0.00 | 0.000 | 4.672", "0.14 | 0.55 | 0.113 | 3.229", "0.29 | 1.11 | 0.353 | 2.135", "0.43 | 1.66 | 0.627 | 1.338", "0.57 | 2.21 | 0.886 | 0.760", "0.71 | 2.77 | 1.108 | 0.350", "0.86 | 3.32 | 1.302 | 0.093", "1.00 | 3.87 | 1.503 | 0.000", "1.18 | 4.56 | 1.880 | 0.178", "1.32 | 5.11 | 2.425 | 0.649", "1.45 | 5.61 | (3.269) | 1.461", "1.56 | 6.05 | (4.495) | 2.677"]}, "host_crystal": {"primitive_cell_Å": ["-4.7596 0.0000 0.0000", "2.3798 -4.1219 0.0000", "-2.3798 1.3740 4.3321"], "supercell_matrix": [[-2, -3, -1], [0, 2, -1], [3, 0, -1]], "nearest_image_Å": 12.7, "means_over_directions_in_r²SCAN": {"optical_permittivity": 3.1, "static_permittivity": 10.1, "mean_longitudinal_optical_phonon_meV": 108}, "masses_of_one_band_and_valley_in_HSE06": {"electron": {"density_of_states": 0.38, "harmonic_mean": 0.38}, "hole": {"density_of_states": 2.1, "harmonic_mean": 0.9}}}, "notes_on_the_results": {"notes_with_values_in_HSE06_unless_they_name_another_method": ["This F_O–N_O(+2) lies 0.04 eV above the lowest that was found at that charge. The level between the two charges' lowest states is at 0.97 eV from the valence band's edge.", "At the other charge's structure F_O–N_O(+2) has a lower electronic state than the one whose values are given: by 0.39 eV in HSE06 (net spin 2 μB), 0.64 eV in DD-r²SCAN (net spin 2 μB) and 0.54 eV in HISS (net spin 2 μB).", "In the search for starts this pair at +2 lay above its separated parts at every Fermi level, so there it isn't bound, and would last only while they can't move.", "When the lowest F_O–N_O(+2) was given an electron, it relaxed to a state 0.08 eV above the lowest F_O–N_O(+1).", "In HSE06, DD-r²SCAN, HISS and r²SCAN an atom moves by over 0.6 Å, so one straight vibration describes the change only roughly.", "In DD-r²SCAN and r²SCAN the range of the electron's barrier includes an extension from a point at which two orbitals seem to mix, which tends to be too high.", "In r²SCAN the level lies outside the gap, so one of the two charges would give up its carrier to a band."]}, "run_times": ["HSE06 relaxation and search for lower electronic states in our DFT code, 4 runs (190 atoms): 23 to 31 s each on one H100.", "HSE06 in our DFT code: both charges' relaxations, the points of both curves, and the searches for lower electronic states (190 atoms): 220 s on one H100.", "HSE06 relaxation of the perfect supercell, and band edges in the primitive cell, in our DFT code (190 atoms): 22 s on one H200.", "HSE06 electron–phonon couplings with the band edges in our DFT code (190 atoms): 51 s on one H100.", "DD-r²SCAN in our DFT code: both charges' relaxations, the points of both curves, and the searches for lower electronic states (190 atoms): 384 s on one H100.", "DD-r²SCAN relaxation of the perfect supercell, and band edges in the primitive cell, in our DFT code (190 atoms): 15 s on one H100.", "HISS in our DFT code: both charges' relaxations, the points of both curves, and the searches for lower electronic states (190 atoms): 306 s on one H100.", "HISS relaxation of the perfect supercell, and band edges in the primitive cell, in our DFT code (190 atoms): 28 s on one H200.", "r²SCAN in our DFT code: both charges' relaxations, the points of both curves, and the searches for lower electronic states (190 atoms): 945 s on 32 vCPUs (Intel Xeon Platinum 8488C).", "r²SCAN relaxation of the perfect supercell, and band edges in the primitive cell, in our DFT code (190 atoms): 20 s on 32 vCPUs (Intel Xeon)."]}